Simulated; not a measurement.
{"formula": "Li3TmAs2", "space_group": "P-3m1", "property": "orbital make-up of the electronic states", "method": {"name": "r²SCAN, with Löwdin's projections of the states", "program": "our DFT code", "known_error": "In our tests on 61 crystals, our DFT code and VASP agreed within 0.05 eV on a centre and 1 point on a share nine times in ten, but another choice of orbitals often changes a share by 10 to 60% of itself, and typically moves a centre by 0.1 eV, or by 0.3 for an early metal's d and 0.7 for a metal's p."}, "notes": ["Our DFT code projects the states on free atoms' orbitals, made orthogonal by Löwdin's method, and our own script averages over energy, so counts and shares are approximate.", "A shell's centre is the mean energy of the middle 80% of its filled states, over all its element's atoms, and its marks are the means around their 10% and 90% points. Its count includes its share of the bonds, so a formally empty shell has one too.", "Energies are from the valence-band top, and states are counted down to −17 eV. A shell may have gaps between its marks, so its centre is a mean and needn't be a level. Weight in a distant band can pull a mark far out, and the centre too.", "The shares of the highest filled and the lowest empty state are means over any states that are degenerate with them. Those within 0.3 eV can differ, since a flatter band nearby can outweigh that state.", "The rest of the states lies in shells that aren't named, such as most elements' outer s, or in no orbital, as between the atoms. Most metals' empty p shells aren't projected on, so their neighbours' counts and shares take in part of that weight.", "The d shell of Tm is wide enough to take in part of the neighbours' states, so its weight in the filled states can be too high.", "The remaining notes are on the crystal's structure and ground state.", "Tm is calculated as trivalent, with its 4f electrons held in the core, so their moment and levels are left out. Its PAW file is pslibrary's, regenerated with an added f projector that was set by agreement with VASP.", "Tm's empty 4f level may really lie below the conduction band, and narrow the gap."], "caution": "The crystal's structure or ground state is in some doubt; see the notes after the results.", "values": {"filled_shells": {"Tm 5d": {"electrons_per_atom": 2.0, "centre_eV": null, "lower_mark_eV": null, "upper_mark_eV": -1.5}, "As 4s": {"electrons_per_atom": 1.6, "centre_eV": -10.65, "lower_mark_eV": -11.1, "upper_mark_eV": -9.5}, "As 4p": {"electrons_per_atom": 4.5, "centre_eV": -2.57, "lower_mark_eV": -4.1, "upper_mark_eV": -1.3}}, "shares_within_0.3_eV_of_the_valence_band_top_percent": {"As 4p": 93, "Tm 5d": 3, "As 4s": 1, "the rest": 3}, "shares_within_0.3_eV_of_the_conduction_band_bottom_percent": {"Tm 5d": 76, "As 4p": 8, "the rest": 15}, "shares_of_the_highest_filled_state_percent": {"As 4p": 97, "the rest": 3}, "shares_of_the_lowest_empty_state_percent": {"Tm 5d": 81, "As 4p": 4, "the rest": 15}}, "structure": {"cell": {"a": 4.187, "c": 6.705}, "sites": [["Li", "1a", 0, 0, 0], ["Li", "2d", "1/3", "2/3", 0.1489], ["Tm", "1b", 0, 0, 0.5], ["As", "2d", "1/3", "2/3", 0.7475]], "relaxed_in": "r²SCAN", "starting_structure": "a calculated one from the Open Quantum Materials Database"}, "ground_state": {"method": "r²SCAN", "program": "our DFT code", "energy_above_hull_meV_per_atom": 1, "magnetic_order_without_4f_moments": "none"}, "notes_on_the_results": {"notes": ["Part of Tm 5d lies far down, among the s bands, which pull its lower mark down to −9.7 eV, and can pull its centre too, which comes out at −3.25 eV, so neither is given as a value.", "The remaining notes are on the crystal's structure and ground state.", "In r²SCAN, a gap as narrow as this crystal's is often half the real one, or less."]}, "run_times": {"this_property": ["Our DFT code, r²SCAN single point with density of states (6 atoms, 320 k-points, 2,025-point k-mesh for the density of states): 21 s on 4 vCPUs (Intel Xeon)."]}}